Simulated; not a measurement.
{"formula": "AgCu2PSe4", "space_group": "I-42m", "property": "point defect", "of": {"defect": "Cu on Ag's site"}, "method": {"name": "HSE06 supercell at one k-point, with the atoms held where r²SCAN left them after a search in PBEsol, and corrected for its size", "program": "VASP 6.6.1, with our DFT code for the band gap and the permittivities, and pydefect 0.10.1 for the correction", "known_error": "This sort of defect wasn't checked systematically, but donors' levels deeper than 0.1 eV were 0.3 eV from measured ones on average, and anion vacancies' 0.5 eV."}, "notes": ["Charges from +2 to −2 were calculated, in a supercell of 48 atoms whose images lie 10.5 Å apart. There, at one mean-value k-point, away from Γ, VASP relaxed 13 defect structures with PBEsol, and then, with r²SCAN, the best at each charge that the defect held. A relaxation stops, often at its first step in the second functional, once it is predicted to gain under 4 meV more in the first or 8 meV in the second, and that gain is counted. One that runs out of steps may have up to 50 meV left. The size correction (after Kumagai and Oba) uses a static permittivity of 12.1 to 12.3 by axis, from our DFT code's perturbation theory with r²SCAN. That functional gives this crystal a direct gap of only 0.53 eV, so the permittivity is a rough one, from a coarse k-mesh that avoids the points of high symmetry.", "VASP then ran HSE06 on one of the defect's structures and on the perfect cell, with the atoms held. Those are the states that were stable in r²SCAN or might become so, and the hybrid hasn't tested any other charge. The valence-band top is the perfect cell's highest level, moved by r²SCAN's step from its k-point to the true top, and the gap of 1.3 eV is HSE06's by our DFT code.", "Where Cu has a partly filled d or f shell, its levels are less sure, since its structures and spins are r²SCAN's, and a hybrid too can misplace such a shell.", "An electron that might trap itself beside it wasn't sought. Places off the site weren't searched at a charge of 0, and so small an ion may lie lower at one. Only the nearest neighbours are listed, so longer bonds may be left out.", "The remaining notes are on the crystal's structure and ground state.", "r²SCAN puts Cu's and Ag's filled d levels too high, so such a compound's gap is typically 0.6 to 1.1 eV too narrow, and can close."], "values": {"host_band_gap_eV": 1.25, "stable_charges": [0], "transition_levels": []}, "structure": {"cell": {"a": 5.788, "c": 10.389}, "sites": [["Ag", "2a", 0, 0, 0], ["Cu", "4d", 0, 0.5, 0.25], ["P", "2b", 0, 0, 0.5], ["Se", "8i", 0.2214, 0.2214, 0.3693]], "relaxed_in": "r²SCAN", "starting_structure": "a calculated one from the Alexandria database"}, "ground_state": {"method": "r²SCAN", "program": "our DFT code", "energy_above_hull_meV_per_atom": 0, "magnetic_order": "none"}, "notes_on_the_results": {"notes": ["The defect is neutral at every Fermi level, with no level found in the gap. No positive state was found to be stable in the gap. No negative state was found to be stable in the gap.", "Counting from the valence-band top, the study from r²SCAN's energies, in the same gap, has no level in the gap.", "At a charge of 0, it has 4 Se at 2.49 Å, where Ag had 4 Se at 2.65 Å."]}, "run_times": {"this_property": ["Our DFT code, r²SCAN single point (8 atoms, 75 k-points): 7 s on 4 vCPUs (AMD EPYC).", "Our DFT code, HSE06 single point with band energies (8 atoms, 5×5×5 k-mesh, bands at 4 k-points): 80 s on 16 vCPUs (AMD EPYC).", "Our DFT code, r²SCAN single point with band energies (8 atoms, 5×5×5 k-mesh, bands at 4 k-points): 10 s on 4 vCPUs (AMD EPYC).", "Our DFT code, r²SCAN DFPT permittivity and Born charges with their ground state (8 atoms, 75 k-points): 11 min on 4 vCPUs (AMD EPYC).", "Our DFT code, r²SCAN DFPT Γ-point phonons with their ground state (8 atoms, 75 k-points): 11 min on 16 vCPUs (AMD EPYC).", "pydefect, finite-size charge corrections, 13 runs: 2 to 3 s each on 4 vCPUs (AMD EPYC), summing to 31 s.", "Its runs, timed or not, include those on the perfect crystal, and the semilocal search for the defect's structures."]}}